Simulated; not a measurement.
{"material": "amorphous SiO₂/largely crystalline HfO₂ with an oxide layer of 50% Rb and 50% Sr, at 10.9×10¹⁴ cations/cm²", "family": "thinner and thicker dipole layers between amorphous silica and largely crystalline hafnia", "design": {"dopant": "Rb", "codopant": "Sr", "share": 50, "cations": 12}, "added_cations_1e14_per_cm2": {"Rb": 5.44, "Sr": 5.44}, "method": "Learned potentials made this structure. NEP89 quenched the two films, and PET-MAD relaxed them, and then, with every mass set to 25 u, melted the middle of the stack at 5000 K, held it at 3200 K for 4.5 ps, cooled it to 1400 K in 9 ps and then to 100 K, and relaxed it. r²SCAN at 500 eV (PAW, Γ point, dipole correction) then relaxed it for up to 12 steps, towards 0.12 eV/Å. Atoms tagged 0 stayed where the potentials put them, and those tagged 2 moved as one body. The undoped stacks' and crystalline oxides' values were calculated beforehand in the DFT code, with the same PAW files. A threshold shift is the vacuum step of a blank, which is the same stack with a layer of HfO₂, less this stack's. The blank's layer has as many cations as this one. What HSE06 adds to the blank is taken from a blank with eight. No cell was tested for whether bonds still join the silica to the hafnia.", "check_against_measurements": "At this dose the method failed its check. With La, Al and Y, mean shifts from the blank were 0.37 V off, where predicting no shift gives 0.29, though the three came out in the measured order. From the stack with no layer, which wasn't the check's zero, they were 0.20 V off. The measured values were interpolated or scaled from other doses, and the other elements and quantities are unchecked at this one. No measured shift was compared for Rb. Measured with Sr alone, in other stacks: the most negative of five caps of unknown dose (Kirsch et al., Applied Physics Letters, 2008), whose shifts were 0.25 to 0.6 V in size (Sivasubramani et al., VLSI Symposium 2007).", "limits": "There is no silicon channel, gate metal or fixed charge, and the layer was put at the interface by hand. The potentials have no explicit long-range electrostatics. PET-MAD's energies favour large dipoles more than r²SCAN's do, so it probably exaggerates differences between layers. The slab's free faces can set its gap. The melt's height is fixed by an assumed volume for each oxide, which the added thickness mostly repeats.", "note": "This is one small glass. Its step scatters from glass to glass by 0.6 to 1.2 V, depending on the layer, so only the mean of many is a prediction. A state's shares are as the DFT code divides it among the atoms, and another division would give other shares.", "zero_of_the_shifts": "The blank only adds HfO₂ to HfO₂, which should shift nothing, yet its vacuum step lies 0.41 ± 0.05 V from that of the stack with no layer, for an unknown cause. So the zero of these shifts is unsure by about that much, and those from the blank were mostly more negative than the measured ones.", "threshold_shift_of_all_cells_V": {"mean": -2.36, "standard_error": 0.113, "cells": 120, "mean_from_the_stack_with_no_layer": -1.944}, "r2SCAN": {"vacuum_step_hafnia_less_silica_eV": 1.617, "slab_gap_eV": 2.022, "highest_filled_state_shares": {"Si": 0.0, "O": 0.95, "Hf": 0.04, "Rb": 0.0, "Sr": 0.01}, "lowest_empty_state_shares": {"Si": 0.63, "O": 0.33, "Hf": 0.0, "Rb": 0.04, "Sr": 0.0}, "threshold_shift_V": -3.46, "largest_force_left_eV_per_angstrom": 0.053, "dopants": {"Rb": {"effective_coordination_number": 5.42, "oxygen_bond_angstrom": 2.874, "share_of_its_oxygens_on_Si": 0.57, "share_of_its_oxygens_on_Hf": 0.35}, "Sr": {"effective_coordination_number": 4.75, "oxygen_bond_angstrom": 2.456, "share_of_its_oxygens_on_Si": 0.45, "share_of_its_oxygens_on_Hf": 0.45}}, "Si_O_Si_bridges": 43, "oxygens_on_one_Si": 8, "O_O_bonds": 1}, "structure_from_the_learned_potentials": {"cell_angstrom": [10.5, 10.5, 31.0], "elements": "Si O O O O Si O Si O O O O O O O O Si O O O O Si Si O Si Si Si Si O O O O O O O O O Si O O O Si Si O O O Si O Si Si Si Si O O Si O O O O O O O Si Si O O Si Si O Si O O Hf O O O Hf O O Hf O Hf Hf Hf O O O Hf Hf Hf O O O O O O O O O O O Hf O Hf Hf O O O Hf Hf O Hf O Hf O O O O O Hf Hf O O O O O Hf O O O O Hf Hf O Hf O O O O O O O Hf Hf Rb Rb Sr Sr Rb O Sr Rb O O O Sr O Sr O O O O Sr Rb Rb", "tags": "111110011001101000000000011101110111111111001001100110110110101100000001212111111121211212121212122122221121111111212222212221112212211122221222111111111111111111111", "positions_angstrom": [[2.562, 9.605, 11.16], [7.282, 10.41, 12.929], [9.482, 8.932, 13.177], [9.63, 0.784, 12.014], [3.953, 10.358, 10.647], [8.188, 0.898, 7.084], [1.486, 5.811, 5.435], [6.417, 2.439, 10.752], [4.086, 5.756, 14.562], [5.612, 6.841, 7.432], [10.018, 4.666, 8.695], [9.32, 3.364, 11.43], [10.18, 4.839, 16.059], [2.063, 1.444, 8.055], [8.644, 9.146, 10.771], [3.98, 1.221, 6.107], [5.26, 0.381, 6.677], [0.76, 6.857, 7.751], [5.217, 0.581, 8.278], [10.128, 4.132, 6.188], [8.543, 2.496, 7.411], [6.962, 6.324, 8.23], [1.515, 7.2, 6.345], [6.756, 0.891, 6.272], [4.861, 9.972, 9.386], [2.682, 6.56, 10.697], [10.267, 2.076, 11.263], [9.218, 8.162, 14.695], [9.312, 0.175, 6.11], [2.801, 6.383, 12.296], [6.888, 3.216, 12.158], [5.147, 5.365, 12.056], [3.102, 7.544, 6.558], [2.353, 8.107, 10.5], [5.228, 3.474, 10.202], [8.138, 5.662, 11.918], [6.236, 9.381, 10.013], [1.608, 3.433, 13.329], [1.441, 10.42, 10.323], [2.527, 9.61, 12.719], [6.472, 5.666, 9.632], [5.209, 5.083, 10.448], [1.259, 4.335, 6.149], [4.125, 8.691, 8.693], [1.344, 5.783, 10.12], [7.865, 5.227, 7.365], [2.407, 1.551, 6.425], [8.662, 4.108, 13.983], [9.926, 5.056, 14.51], [0.943, 5.465, 8.572], [9.067, 4.085, 7.444], [7.716, 9.173, 9.401], [4.804, 0.66, 15.562], [0.387, 9.993, 7.974], [8.636, 10.017, 12.231], [1.672, 2.783, 14.758], [1.448, 0.438, 5.729], [10.459, 1.756, 9.664], [3.898, 5.883, 9.881], [7.754, 7.709, 8.663], [1.119, 2.429, 12.111], [8.077, 10.421, 8.429], [8.221, 4.156, 12.367], [3.833, 5.323, 13.08], [0.643, 8.482, 5.792], [5.111, 9.277, 6.353], [0.287, 9.986, 6.351], [4.492, 8.036, 7.236], [2.027, 2.975, 5.691], [0.948, 0.635, 8.976], [1.867, 4.512, 7.652], [3.105, 3.884, 12.825], [8.516, 9.661, 24.026], [1.119, 0.823, 19.89], [4.635, 9.654, 25.512], [6.357, 4.435, 19.74], [10.192, 0.94, 21.434], [6.053, 2.63, 21.481], [6.367, 7.971, 19.896], [2.298, 6.165, 19.951], [6.297, 0.718, 19.834], [4.923, 7.852, 21.439], [0.681, 0.899, 25.123], [2.265, 9.653, 20.384], [7.4, 0.912, 23.743], [8.797, 6.141, 21.783], [1.075, 4.336, 19.705], [5.932, 0.907, 25.137], [7.539, 6.156, 20.069], [3.273, 6.145, 24.032], [1.043, 8.095, 19.787], [1.826, 9.647, 25.551], [6.058, 6.141, 21.596], [4.635, 6.148, 25.514], [3.54, 6.178, 21.861], [1.827, 6.144, 25.551], [3.634, 0.743, 19.935], [7.08, 6.16, 25.565], [1.83, 2.645, 25.55], [0.801, 6.156, 21.422], [4.685, 4.404, 23.549], [0.683, 7.897, 25.128], [4.681, 0.902, 23.551], [0.682, 4.397, 25.126], [2.31, 2.688, 20.065], [3.535, 9.63, 21.953], [4.638, 2.656, 25.506], [8.866, 4.269, 19.745], [7.511, 2.593, 19.998], [10.216, 7.905, 21.426], [7.874, 6.368, 18.097], [4.952, 0.882, 21.455], [2.07, 6.347, 17.96], [10.181, 4.37, 21.304], [9.928, 0.911, 23.539], [3.549, 2.634, 21.825], [9.932, 7.906, 23.544], [4.685, 7.896, 23.554], [9.885, 9.66, 25.497], [5.932, 4.407, 25.139], [8.518, 6.16, 24.032], [3.583, 7.973, 19.911], [7.403, 7.908, 23.746], [7.081, 2.658, 25.559], [7.078, 9.658, 25.556], [8.783, 9.662, 21.948], [4.95, 4.424, 21.365], [6.063, 9.63, 21.81], [2.154, 0.897, 23.735], [9.886, 6.155, 25.505], [8.837, 0.821, 19.914], [8.516, 2.661, 24.028], [3.271, 9.648, 24.033], [0.813, 9.656, 21.8], [7.512, 9.635, 20.389], [3.601, 4.476, 19.879], [9.93, 4.409, 23.543], [2.158, 7.895, 23.742], [7.403, 4.414, 23.748], [2.154, 4.396, 23.737], [0.798, 2.665, 21.585], [9.888, 2.657, 25.499], [5.934, 7.904, 25.141], [3.271, 2.648, 24.028], [10.352, 1.433, 17.696], [0.885, 0.324, 14.361], [10.01, 6.936, 11.63], [7.915, 4.371, 17.094], [2.608, 8.011, 15.119], [8.902, 8.061, 19.907], [10.178, 7.265, 17.865], [4.359, 1.332, 13.053], [9.64, 6.637, 14.182], [5.008, 9.932, 16.408], [7.3, 2.312, 17.921], [4.812, 1.412, 17.914], [8.767, 2.641, 21.827], [2.118, 4.311, 16.764], [0.633, 4.776, 13.41], [2.617, 2.489, 18.086], [10.267, 8.697, 15.774], [7.696, 8.31, 15.1], [7.058, 0.072, 15.426], [5.19, 7.413, 17.513], [6.094, 7.816, 12.905]]}, "structure_after_r2SCAN": {"cell_angstrom": [10.5, 10.5, 31.0], "elements": "Si O O O O Si O Si O O O O O O O O Si O O O O Si Si O Si Si Si Si O O O O O O O O O Si O O O Si Si O O O Si O Si Si Si Si O O Si O O O O O O O Si Si O O Si Si O Si O O Hf O O O Hf O O Hf O Hf Hf Hf O O O Hf Hf Hf O O O O O O O O O O O Hf O Hf Hf O O O Hf Hf O Hf O Hf O O O O O Hf Hf O O O O O Hf O O O O Hf Hf O Hf O O O O O O O Hf Hf Rb Rb Sr Sr Rb O Sr Rb O O O Sr O Sr O O O O Sr Rb Rb", "tags": "111110011001101000000000011101110111111111001001100110110110101100000001212111111121211212121212122122221121111111212222212221112212211122221222111111111111111111111", "positions_angstrom": [[2.568, 9.598, 11.146], [7.32, 10.308, 12.994], [9.525, 8.805, 13.147], [9.664, 0.675, 12.014], [3.949, 10.364, 10.632], [8.188, 0.898, 7.084], [1.486, 5.811, 5.435], [6.26, 2.429, 10.72], [4.058, 5.551, 14.493], [5.612, 6.841, 7.432], [10.018, 4.666, 8.695], [9.24, 3.206, 11.328], [10.234, 4.485, 15.865], [2.063, 1.444, 8.055], [8.654, 9.114, 10.759], [3.98, 1.221, 6.107], [5.26, 0.381, 6.677], [0.76, 6.857, 7.751], [5.217, 0.581, 8.278], [10.128, 4.132, 6.188], [8.543, 2.496, 7.411], [6.962, 6.324, 8.23], [1.515, 7.2, 6.345], [6.756, 0.891, 6.272], [4.861, 9.972, 9.386], [2.689, 6.58, 10.679], [10.23, 1.962, 11.206], [9.247, 7.946, 14.612], [9.312, 0.175, 6.11], [2.807, 6.384, 12.267], [6.809, 3.209, 12.069], [5.179, 5.446, 12.007], [3.102, 7.544, 6.558], [2.33, 8.115, 10.454], [5.158, 3.52, 10.133], [8.204, 5.565, 11.761], [6.238, 9.386, 9.996], [1.725, 3.293, 13.086], [1.456, 10.433, 10.313], [2.576, 9.545, 12.696], [6.481, 5.639, 9.595], [5.2, 5.125, 10.42], [1.259, 4.335, 6.149], [4.125, 8.691, 8.693], [1.363, 5.776, 10.1], [7.865, 5.227, 7.365], [2.407, 1.551, 6.425], [8.658, 3.991, 13.839], [9.978, 4.851, 14.351], [0.943, 5.465, 8.572], [9.067, 4.085, 7.444], [7.721, 9.169, 9.414], [4.726, -0.243, 15.282], [0.387, 9.993, 7.974], [8.652, 9.92, 12.267], [1.976, 2.542, 14.439], [1.448, 0.438, 5.729], [10.373, 1.678, 9.592], [3.906, 5.94, 9.832], [7.754, 7.709, 8.663], [1.153, 2.34, 11.88], [8.077, 10.421, 8.429], [8.2, 4.075, 12.249], [3.838, 5.267, 12.981], [0.643, 8.482, 5.792], [5.111, 9.277, 6.353], [0.287, 9.986, 6.351], [4.492, 8.036, 7.236], [2.027, 2.975, 5.691], [0.948, 0.635, 8.976], [1.867, 4.512, 7.652], [3.154, 3.856, 12.503], [8.374, 8.833, 23.642], [0.953, -0.016, 19.54], [4.493, 8.826, 25.128], [6.231, 3.58, 19.354], [10.033, 0.102, 21.064], [5.913, 1.81, 21.12], [6.222, 7.151, 19.519], [2.166, 5.388, 19.634], [6.144, -0.072, 19.446], [4.791, 7.041, 21.065], [0.539, 0.072, 24.739], [2.122, 8.839, 20.049], [7.259, 0.084, 23.358], [8.653, 5.298, 21.376], [0.945, 3.555, 19.298], [5.79, 0.079, 24.752], [7.385, 5.348, 19.702], [3.131, 5.317, 23.648], [0.897, 7.286, 19.464], [1.684, 8.819, 25.166], [5.908, 5.309, 21.193], [4.493, 5.321, 25.129], [3.401, 5.344, 21.445], [1.686, 5.316, 25.166], [3.468, -0.053, 19.576], [6.938, 5.333, 25.18], [1.688, 1.818, 25.165], [0.653, 5.338, 21.066], [4.543, 3.576, 23.164], [0.541, 7.07, 24.743], [4.539, 0.074, 23.167], [0.54, 3.569, 24.742], [2.132, 1.852, 19.71], [3.419, 8.82, 21.575], [4.496, 1.828, 25.121], [8.75, 3.405, 19.322], [7.365, 1.763, 19.659], [10.064, 7.096, 21.071], [7.736, 5.563, 17.731], [4.804, 0.066, 21.089], [1.995, 5.717, 17.652], [10.036, 3.564, 20.914], [9.786, 0.084, 23.155], [3.402, 1.826, 21.426], [9.79, 7.078, 23.159], [4.543, 7.069, 23.17], [9.743, 8.833, 25.113], [5.79, 3.579, 24.754], [8.376, 5.332, 23.647], [3.447, 7.186, 19.557], [7.261, 7.081, 23.362], [6.939, 1.83, 25.174], [6.936, 8.83, 25.171], [8.651, 8.844, 21.555], [4.794, 3.592, 20.965], [5.932, 8.821, 21.427], [2.012, 0.069, 23.351], [9.745, 5.327, 25.12], [8.682, -0.022, 19.526], [8.374, 1.833, 23.643], [3.129, 8.82, 23.649], [0.68, 8.839, 21.459], [7.357, 8.818, 20.018], [3.466, 3.633, 19.428], [9.788, 3.581, 23.158], [2.017, 7.068, 23.358], [7.261, 3.586, 23.363], [2.013, 3.569, 23.352], [0.641, 1.854, 21.186], [9.747, 1.829, 25.115], [5.792, 7.076, 24.756], [3.129, 1.821, 23.644], [10.185, 0.499, 17.396], [0.993, 0.132, 14.389], [10.007, 6.901, 11.576], [8.09, 3.552, 16.854], [2.523, 7.688, 15.48], [8.747, 7.244, 19.543], [10.047, 6.585, 17.547], [4.438, 1.246, 13.246], [9.81, 6.464, 14.085], [4.982, 9.154, 16.255], [7.212, 1.443, 17.439], [4.597, 0.687, 17.607], [8.611, 1.814, 21.415], [2.0, 3.633, 16.685], [0.674, 4.552, 13.258], [2.343, 1.577, 17.703], [10.224, 8.497, 15.751], [7.72, 7.952, 14.973], [7.076, -0.341, 15.666], [5.152, 6.473, 17.126], [5.526, 8.097, 13.322]]}, "run_times": ["melt and quench of 2 cells with the learned potential PET-MAD, 64 runs (165 atoms): 2,137 to 5,387 s each on 4 vCPUs (AMD EPYC, Intel Xeon).", "r²SCAN relaxation, 121 runs (165 atoms): 129 to 1,321 s each on 16 vCPUs (AMD EPYC, Intel Xeon).", "HSE06 single point, 4 runs (165 atoms): 450 to 978 s each on 16 vCPUs (AMD EPYC, Intel Xeon)."]}